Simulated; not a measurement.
{"material": "amorphous SiO₂/largely crystalline HfO₂ with an oxide layer of 50% C and 50% Gd", "family": "dipole layers between amorphous silica and largely crystalline hafnia", "design": {"dopant": "Gd", "codopant": "C", "share": 50}, "added_cations_1e14_per_cm2": {"C": 3.63, "Gd": 3.63}, "method": "Learned potentials made this structure. NEP89 quenched the two films, and PET-MAD relaxed them, and then, with every mass set to 25 u, melted the middle of the stack at 5000 K, held it at 3200 K for 4.5 ps, cooled it to 1400 K in 9 ps and then to 100 K, and relaxed it. r²SCAN in VASP at 420 eV (PAW, Γ point, dipole correction) then relaxed it for up to 12 steps, towards 0.12 eV/Å. Atoms tagged 0 stayed where the potentials put them, and those tagged 2 moved as one body. A threshold shift is the vacuum step of a blank, which is the same stack with a layer of HfO₂, less this stack's. The learned potential is poor for open 4f shells, so it melted Y in place of Gd, and only the DFT relaxation tells the two apart. There Gd is trivalent, with its 4f electrons held in the core, so their levels are left out of the gap. In trials with C alone, no chain of bonds joined the silica to the hafnia in 12 of 16 cells. The shift of such a cell is that of two separate faces with the oxide between them, and not of a bonded gate stack. About half of the carbon was free CO₂. Our DFT code has no PAW file of Eu, Gd or Yb with 4f in the core, so VASP calculated these cells. The undoped ones are our DFT code's.", "check_against_measurements": "This method missed its check: for six elements, differences between mean shifts were 0.32 V off, where 0.25 was allowed and predicting no change gives 0.44. That supports a large change's direction, and not its size. The other quantities are unchecked. No measured shift was compared for C. Measured with Gd alone, in other stacks: about −0.35 V from a cap of unknown dose, though +0.11 V without the gate's silicon overlayer (Caraveo-Frescas et al., Applied Physics Letters, 2012).", "limits": "There is no silicon channel, gate metal or fixed charge, and the layer was put at the interface by hand. The potentials have no explicit long-range electrostatics. PET-MAD's energies favour large dipoles more than r²SCAN's do, so it probably exaggerates differences between layers. The slab's free faces can set its gap. The melt's height is fixed by an assumed volume for each oxide, which the added thickness mostly repeats.", "note": "This is one small glass. Its step scatters from glass to glass by 0.6 to 1.2 V, depending on the layer, so only the mean of many is a prediction. A state's shares are of its weight inside VASP's PAW spheres, and another division would give other shares.", "zero_of_the_shifts": "The blank only adds HfO₂ to HfO₂, which should shift nothing, yet its vacuum step lies 0.26 ± 0.05 V from that of the stack with no layer, for an unknown cause. So the zero of these shifts is unsure by about that much, and those from the blank were mostly more negative than the measured ones.", "threshold_shift_of_all_cells_V": {"mean": -0.53, "standard_error": 0.09, "cells": 125, "mean_from_the_stack_with_no_layer": -0.276}, "r2SCAN": {"vacuum_step_hafnia_less_silica_eV": 1.258, "slab_gap_eV": 2.906, "highest_filled_state_shares": {"O": 0.85, "Si": 0.0, "Hf": 0.15, "Gd": 0.0, "C": 0.0}, "lowest_empty_state_shares": {"O": 0.56, "Si": 0.35, "Hf": 0.0, "Gd": 0.08, "C": 0.0}, "threshold_shift_V": -3.087, "largest_force_left_eV_per_angstrom": 0.355, "dopants": {"C": {"effective_coordination_number": 2.54, "oxygen_bond_angstrom": 1.252, "share_of_its_oxygens_on_Si": 0.2, "share_of_its_oxygens_on_Hf": 0.3}, "Gd": {"effective_coordination_number": 4.69, "oxygen_bond_angstrom": 2.231, "share_of_its_oxygens_on_Si": 0.45, "share_of_its_oxygens_on_Hf": 0.55}}, "Si_O_Si_bridges": 42, "oxygens_on_one_Si": 12, "O_O_bonds": 0}, "structure_from_the_learned_potentials": {"cell_angstrom": [10.5, 10.5, 30.0], "elements": "O O Si O O Si O O O O Si Si O Si O O Si Si Si O Si O O O Si Si O O O O Si Si O O O O Si O O O O O Si O Si Si O Si O O O O Si O O O O O O O O Si O Si Si Si O O Si O O O O O Hf O O O O O O Hf Hf Hf Hf O Hf Hf O O O O O O O Hf O Hf O O O O O O Hf O Hf Hf O O Hf O Hf O O O O O Hf Hf Hf O O Hf O O O Hf O O O Hf Hf O O Hf O O O O Hf Hf O O O O O Gd C O O Gd O C O O O C O O O O Gd C Gd O", "tags": "1001110011011110011100101001010001101000000101000011000101100111111101012112212121111221111122222121122112221122212211111111222211122122121122221111111111111111111111", "positions_angstrom": [[10.428, 9.15, 10.218], [4.109, 6.675, 7.538], [1.584, 4.051, 8.061], [8.935, 8.683, 14.655], [6.148, 6.01, 11.424], [2.195, 5.77, 10.577], [2.352, 7.379, 5.784], [8.678, 5.124, 7.678], [3.407, 1.923, 10.332], [8.758, 3.546, 9.787], [1.629, 8.667, 6.505], [8.496, 7.198, 13.94], [0.825, 9.388, 13.715], [1.416, 8.752, 9.683], [5.57, 9.184, 12.762], [1.655, 8.47, 8.131], [7.398, 9.168, 8.594], [2.254, 9.876, 14.336], [9.302, 10.068, 10.861], [3.363, 3.469, 12.613], [3.836, 0.393, 6.362], [2.869, 3.189, 7.593], [5.415, 5.478, 17.484], [0.127, 3.354, 7.896], [2.708, 4.842, 13.297], [7.943, 5.652, 6.314], [7.91, 9.407, 5.494], [9.129, 10.117, 12.468], [6.96, 10.434, 7.674], [1.792, 7.344, 10.358], [5.672, 6.67, 7.957], [6.789, 10.482, 6.053], [5.194, 10.15, 5.812], [2.214, 10.153, 9.862], [3.214, 9.996, 13.016], [5.534, 3.272, 6.719], [9.808, 9.901, 13.985], [0.074, 8.82, 6.017], [6.182, 8.06, 8.653], [6.534, 6.389, 6.626], [7.602, 4.289, 5.441], [2.514, 9.981, 6.111], [3.943, 3.288, 6.363], [4.621, 10.141, 10.527], [9.007, 8.393, 6.22], [4.592, 10.316, 12.184], [3.984, 0.674, 7.968], [2.973, 6.073, 6.532], [8.116, 2.613, 7.344], [3.692, 1.853, 5.609], [10.179, 3.129, 12.158], [1.575, 4.591, 9.618], [9.042, 3.619, 8.192], [3.614, 4.779, 5.709], [7.008, 1.477, 5.408], [3.787, 5.69, 10.352], [8.846, 6.849, 5.667], [1.78, 5.456, 12.088], [8.915, 7.246, 12.404], [8.65, 8.45, 7.818], [5.913, 5.393, 8.925], [3.571, 0.493, 9.57], [9.408, 1.12, 10.391], [9.099, 2.57, 10.986], [4.244, 2.627, 11.575], [5.301, 5.137, 10.426], [9.151, 6.29, 15.081], [5.343, 3.562, 10.825], [7.038, 2.917, 6.178], [7.867, 9.492, 10.151], [1.665, 5.462, 7.283], [4.955, 1.39, 12.396], [0.469, 6.008, 24.585], [4.349, 9.613, 20.98], [3.086, 4.083, 20.404], [8.109, 7.75, 22.576], [5.389, 0.754, 22.772], [2.079, 10.453, 17.968], [8.153, 2.498, 24.531], [4.244, 2.355, 20.923], [0.464, 2.509, 24.59], [7.811, 7.693, 20.48], [3.155, 7.987, 20.43], [9.047, 7.816, 16.752], [2.254, 8.448, 17.339], [0.462, 9.511, 24.592], [6.861, 4.249, 24.158], [0.013, 6.062, 19.162], [9.571, 2.752, 20.906], [5.594, 2.514, 15.484], [3.857, 5.91, 13.686], [1.863, 9.629, 20.54], [8.109, 4.247, 22.573], [8.153, 9.495, 24.537], [5.388, 4.254, 22.768], [1.611, 7.76, 24.163], [0.139, 0.756, 22.774], [3.085, 0.564, 19.858], [2.859, 7.766, 22.576], [1.974, 2.24, 19.791], [7.337, 6.379, 17.009], [8.109, 0.746, 22.578], [5.388, 7.757, 22.77], [6.903, 2.69, 20.142], [6.123, 1.024, 20.628], [0.136, 7.759, 22.776], [4.273, 2.505, 23.057], [6.86, 7.75, 24.161], [8.074, 2.686, 12.327], [9.457, 6.093, 20.917], [1.609, 0.759, 24.166], [8.158, 5.994, 24.531], [9.524, 2.504, 23.06], [3.713, 6.018, 20.831], [5.712, 2.502, 24.585], [2.905, 9.511, 24.536], [1.517, 7.552, 19.138], [7.629, 9.154, 17.159], [8.025, 4.273, 20.484], [6.0, 9.352, 18.306], [0.084, 2.799, 19.209], [10.073, 0.98, 18.496], [1.273, 4.622, 19.772], [0.567, 0.871, 16.63], [2.86, 4.257, 22.572], [2.91, 6.009, 24.526], [2.907, 2.512, 24.534], [9.526, 6.003, 23.059], [9.143, 7.675, 18.849], [3.828, 8.667, 18.551], [0.507, 2.838, 17.005], [9.522, 9.506, 23.063], [6.858, 0.749, 24.163], [7.109, 9.996, 19.888], [5.716, 6.003, 24.582], [4.277, 6.006, 23.054], [0.229, 9.074, 16.96], [0.138, 4.254, 22.774], [9.284, 9.201, 21.042], [2.067, 0.669, 15.249], [1.614, 4.257, 24.161], [4.272, 9.506, 23.061], [5.711, 9.502, 24.589], [2.859, 0.763, 22.579], [2.884, 8.68, 15.326], [6.184, 7.737, 19.287], [9.146, 3.505, 14.171], [10.469, 9.553, 19.41], [5.431, 1.399, 15.734], [5.279, 0.271, 15.981], [5.482, 7.54, 16.521], [6.984, 7.832, 11.696], [3.784, 4.485, 18.48], [4.056, 5.472, 17.735], [4.971, 0.663, 18.965], [0.109, 6.302, 17.154], [6.874, 7.201, 13.924], [6.115, 6.542, 16.992], [9.793, 0.611, 15.031], [3.266, 6.282, 17.239], [6.951, 5.858, 20.678], [1.75, 4.52, 14.529], [0.067, 4.61, 15.717], [9.137, 3.145, 13.02], [4.78, 7.625, 14.356], [9.282, 4.392, 18.804]]}, "structure_after_r2SCAN": {"cell_angstrom": [10.5, 10.5, 30.0], "elements": "O O Si O O Si O O O O Si Si O Si O O Si Si Si O Si O O O Si Si O O O O Si Si O O O O Si O O O O O Si O Si Si O Si O O O O Si O O O O O O O O Si O Si Si Si O O Si O O O O O Hf O O O O O O Hf Hf Hf Hf O Hf Hf O O O O O O O Hf O Hf O O O O O O Hf O Hf Hf O O Hf O Hf O O O O O Hf Hf Hf O O Hf O O O Hf O O O Hf Hf O O Hf O O O O Hf Hf O O O O O Gd C O O Gd O C O O O C O O O O Gd C Gd O", "tags": "1001110011011110011100101001010001101000000101000011000101100111111101012112212121111221111122222121122112221122212211111111222211122122121122221111111111111111111111", "positions_angstrom": [[10.516, 9.136, 10.099], [4.109, 6.675, 7.538], [1.584, 4.051, 8.061], [9.507, 8.368, 14.386], [6.084, 5.989, 11.456], [2.224, 5.659, 10.61], [2.352, 7.379, 5.784], [8.678, 5.124, 7.678], [3.532, 1.776, 10.348], [8.772, 3.54, 9.791], [1.629, 8.667, 6.505], [9.012, 6.889, 13.733], [1.252, 9.228, 13.274], [1.51, 8.652, 9.706], [6.208, 9.071, 12.418], [1.655, 8.47, 8.131], [7.398, 9.168, 8.594], [2.68, 9.5, 14.036], [9.414, 10.06, 10.763], [3.57, 3.275, 12.574], [3.836, 0.393, 6.362], [2.869, 3.189, 7.593], [5.906, 5.031, 17.015], [0.127, 3.354, 7.896], [2.959, 4.647, 13.282], [7.943, 5.652, 6.314], [7.91, 9.407, 5.494], [9.372, 9.979, 12.357], [6.96, 10.434, 7.674], [1.806, 7.221, 10.356], [5.672, 6.67, 7.957], [6.789, 10.482, 6.053], [5.194, 10.15, 5.812], [2.433, 9.954, 9.959], [3.805, 9.496, 12.825], [5.534, 3.272, 6.719], [10.254, 9.678, 13.754], [0.074, 8.82, 6.017], [6.182, 8.06, 8.653], [6.534, 6.389, 6.626], [7.602, 4.289, 5.441], [2.514, 9.981, 6.111], [3.943, 3.288, 6.363], [4.927, 10.057, 10.315], [9.007, 8.393, 6.22], [5.076, 10.1, 11.972], [3.984, 0.674, 7.968], [2.973, 6.073, 6.532], [8.116, 2.613, 7.344], [3.692, 1.853, 5.609], [10.287, 3.048, 12.105], [1.548, 4.53, 9.626], [9.042, 3.619, 8.192], [3.614, 4.779, 5.709], [7.008, 1.477, 5.408], [3.79, 5.546, 10.27], [8.846, 6.849, 5.667], [1.955, 5.296, 12.133], [9.419, 6.799, 12.191], [8.65, 8.45, 7.818], [5.913, 5.393, 8.925], [3.712, 0.37, 9.569], [9.492, 1.114, 10.3], [9.17, 2.538, 10.96], [4.448, 2.458, 11.536], [5.316, 5.068, 10.426], [9.572, 6.001, 14.932], [5.457, 3.478, 10.744], [7.038, 2.917, 6.178], [7.973, 9.497, 10.091], [1.665, 5.462, 7.283], [5.235, 1.204, 12.256], [1.04, 5.644, 24.162], [4.981, 9.314, 20.562], [3.674, 3.706, 20.033], [8.68, 7.385, 22.153], [5.959, 0.39, 22.348], [2.585, 10.054, 17.634], [8.724, 2.134, 24.108], [4.856, 1.975, 20.509], [1.034, 2.144, 24.167], [8.262, 7.404, 20.102], [3.943, 7.599, 19.975], [9.518, 7.555, 16.518], [2.595, 7.892, 17.008], [1.032, 9.147, 24.169], [7.432, 3.885, 23.735], [0.636, 5.748, 18.894], [10.152, 2.44, 20.499], [5.427, 1.853, 15.634], [4.155, 5.68, 13.57], [2.545, 9.247, 20.184], [8.68, 3.883, 22.15], [8.724, 9.13, 24.114], [5.959, 3.89, 22.345], [2.182, 7.395, 23.74], [0.709, 0.392, 22.351], [3.662, 0.21, 19.513], [3.43, 7.401, 22.153], [2.56, 1.883, 19.476], [7.824, 6.056, 16.806], [8.68, 0.382, 22.155], [5.959, 7.393, 22.347], [7.521, 2.307, 19.738], [6.7, 0.652, 20.231], [0.707, 7.395, 22.353], [4.844, 2.14, 22.634], [7.43, 7.385, 23.738], [8.191, 2.547, 12.336], [10.064, 5.672, 20.553], [2.18, 0.395, 23.743], [8.729, 5.629, 24.108], [10.095, 2.139, 22.637], [4.33, 5.616, 20.429], [6.283, 2.138, 24.162], [3.475, 9.146, 24.113], [2.128, 7.17, 18.933], [8.061, 8.778, 16.861], [8.639, 3.904, 20.058], [6.378, 8.95, 17.969], [0.727, 2.465, 18.856], [10.652, 0.658, 18.206], [1.881, 4.28, 19.395], [1.174, 0.508, 16.4], [3.431, 3.893, 22.149], [3.48, 5.645, 24.103], [3.478, 2.148, 24.111], [10.097, 5.639, 22.636], [9.658, 7.3, 18.537], [4.29, 8.274, 18.048], [1.182, 2.462, 16.756], [10.093, 9.142, 22.64], [7.429, 0.385, 23.74], [7.598, 9.553, 19.51], [6.287, 5.638, 24.159], [4.847, 5.642, 22.631], [0.684, 8.795, 16.675], [0.709, 3.89, 22.351], [9.764, 8.86, 20.657], [2.611, 0.321, 14.911], [2.185, 3.892, 23.738], [4.843, 9.142, 22.638], [6.282, 9.138, 24.166], [3.43, 0.399, 22.156], [3.163, 8.245, 15.001], [6.399, 7.424, 19.159], [9.348, 3.243, 14.197], [11.101, 9.23, 19.144], [5.46, 0.7, 15.71], [5.531, -0.485, 15.745], [5.959, 7.163, 16.191], [7.498, 7.512, 11.481], [4.304, 4.028, 18.074], [4.552, 5.024, 17.333], [5.531, 0.29, 18.542], [0.887, 6.208, 16.862], [7.387, 7.0, 13.679], [6.599, 6.156, 16.656], [10.311, 0.339, 14.832], [3.754, 5.865, 16.894], [7.591, 5.504, 20.134], [2.061, 4.264, 14.521], [0.403, 4.3, 15.763], [9.288, 2.973, 13.032], [5.2, 7.411, 14.044], [9.962, 4.094, 18.306]]}, "run_times": ["melt and quench of 2 cells with the learned potential PET-MAD, 64 runs (166 atoms): 3,452 to 7,091 s each on 4 vCPUs (AMD EPYC).", "r²SCAN relaxation in VASP, 126 runs (166 atoms): 1,033 to 8,499 s each on 16 vCPUs (AMD EPYC, Intel Xeon).", "HSE06 single point in VASP, 4 runs (166 atoms): 1,476 to 3,916 s each on 16 vCPUs (AMD EPYC)."]}